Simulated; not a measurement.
{"formula": "K2CdCl3F", "space_group": "Immm", "property": "band gap", "method": {"name": "HSE06, without phonons or spin–orbit coupling, but for the values that name the coupling", "program": "dft"}, "notes": ["Coordinates of k are in the reciprocal axes of the conventional cell."], "values": {"band_gap_eV": 5.07, "gap_type": "indirect", "valence_top_at": "zone-boundary point k = (0.5, 0.5, 0)", "conduction_bottom_at": "Γ", "least_direct_gap_eV": 5.4, "least_direct_gap_at": "Γ", "band_gap_with_spin_orbit_eV": 5.06}, "structure": {"cell": {"a": 4.356, "b": 5.111, "c": 15.972}, "sites": [["K", "4i", 0, 0, 0.3569], ["Cd", "2a", 0, 0, 0], ["Cl", "2d", 0.5, 0, 0.5], ["Cl", "4i", 0, 0, 0.1647], ["F", "2b", 0, 0.5, 0.5]], "relaxed_in": "r²SCAN+rVV10", "starting_structure": "a calculated one from the Alexandria database"}, "ground_state": {"method": "r²SCAN+rVV10", "program": "dft", "energy_above_hull_meV_per_atom": 35, "band_gap_eV": 4.22, "magnetic_order": "none"}, "notes_on_the_results": {"notes": ["The gap with spin–orbit coupling is HSE06's, less the 0.01 eV that the coupling takes from the gap in r²SCAN on this structure."], "on_the_method": {"known_error": "In our tests on ten ionic halides to which it gave 4 to 6 eV, HSE06 was 1.1 to 2.6 eV narrower than the measured band gap."}}, "run_times": {"this_property": ["HSE06 single point with band energies (7 atoms, 40 k-points, bands at 4 k-points): 15 s on 16 vCPUs (Intel Xeon).", "r²SCAN single point, 2 runs (7 atoms): 6 s (64 k-points) and 21 s (240 k-points) on 4 vCPUs (Intel Xeon).", "r²SCAN single point with band energies, 2 runs (7 atoms, 64 k-points): 6 s (bands at 9 k-points) and 10 s (bands at 60 k-points) on 4 vCPUs (Intel Xeon).", "r²SCAN+SOC single point with band energies (7 atoms, 64 k-points, with a search for the band edges over many further k-points): 10 s on 16 vCPUs (Intel Xeon).", "Together these used 9.5 vCPU-minutes.", "Of these, the runs added for a study of the band edges with spin–orbit coupling (methods run: r²SCAN, r²SCAN+SOC) used 5.5 vCPU-minutes.", "A calculation may also rest on runs that weren't added for it."]}}